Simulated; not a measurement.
{"formula": "CoB", "space_group": "Pnma", "property": "dilute substitutional solute", "of": {"solute": "O", "on_the_site_of": "B"}, "method": {"name": "r²SCAN supercell, relaxed in a fixed cell and corrected for its strain", "program": "dft", "known_error": "In pure non-magnetic metals, plain r²SCAN missed 22 measured heats of solution by 0.13 eV on average and up to 0.5, 32 changes of volume by 0.6 Å³ and up to 3.8, with transition metals' the worst, and 18 bindings with a vacancy by 0.07 eV and up to 0.2, and all three heats at saturation were 0.3 to 0.7 eV too high; no compound was checked."}, "notes": ["One atom of O took the place of one of B in a supercell of 96 atoms that repeats every 9.3 Å, and the atoms were relaxed in the fixed cell."], "caution": "Some of these results are doubtful; see the notes after them.", "values": {"replaces": "B", "heat_of_solution_from_its_element_eV": 2.24, "chemical_potential_of_the_replaced_atom_for_that_heat_from_its_element_eV": -0.57, "heat_of_solution_at_saturation_eV": 6.1, "change_of_volume_Å3_per_solute_atom": 4.9}, "structure": {"cell": {"a": 5.114, "b": 3.044, "c": 3.881}, "sites": [["Co", "4c", 0.1771, 0.25, 0.1275], ["B", "4c", 0.0323, 0.25, 0.6251]], "relaxed_in": "r²SCAN", "starting_structure": "a measured one from the Crystallography Open Database"}, "ground_state": {"method": "r²SCAN", "program": "dft", "energy_above_hull_meV_per_atom": 0, "magnetic_order": "none"}, "notes_on_the_results": {"notes": ["Its heat of solution on B is 2.24 eV, counted from O₂ molecules. That is for the growth of the host that favours the solute most, with a chemical potential, counted from the element at 0 K, of −0.57 eV for B, in equilibrium with elemental Co. At saturation the heat on B is 6.10 eV, with chemical potentials, counted from the elements at 0 K, of −3.86 eV for O and −0.57 eV for B, in equilibrium with elemental Co and solid B₂O₃ from the Materials Project. The higher the heat at saturation, the less dissolves there. The other elements' sites weren't calculated, and may be cheaper.", "Relaxing moves the nearest atoms: 2 B by 0.11 Å outwards; 7 Co by 0.01 to 0.12 Å outwards. The O ends 0.44 Å off the site, and as nearest neighbours has 7 Co at 1.78 to 2.50 Å and 2 B at 2.23 Å. By the cell's stress and the host's bulk modulus, each atom of O would swell the crystal by 4.9 Å³, or 64% of a mean atom's volume. For the fixed cell's strain, 0.02 eV has been taken off its energy there. For a large misfit, larger cells changed the heats by up to 0.2 eV in our three tests, and may change them by more. The O itself has next to no moment. The cell has a net moment of 0.30 μB. The host's largest moments, up to 0.85 μB, are on 4 Co at 2.1 Å from the solute's site. The heat is that of this magnetic state, though a real metal may screen such moments, and the functional may overstate them.", "No site between the atoms was calculated. The cell was relaxed again after the O had been pushed 0.3 Å off its place, so that no symmetry could hold it. That gained no more than 0.02 eV. A lower form may still have been missed. Zero-point motion and the entropy of vibrations are left out.", "Only the neutral solute was calculated. The host's bands only touch or overlap slightly, so the real crystal may have a gap, and a charged solute may then cost less.", "The remaining notes are on the crystal's structure and ground state.", "The ground state's bands, in r²SCAN, touch or overlap only slightly, and that functional can close a real gap."]}, "run_times": {"this_property": ["Choice of a supercell: 2 s on 16 vCPUs (AMD EPYC).", "r²SCAN single point (8 atoms, 2,304 k-points): 17 s on 4 vCPUs (AMD EPYC).", "r²SCAN single point, 2 runs (8 atoms, 2,304 k-points): 17 to 21 s each on 4 vCPUs (AMD EPYC).", "r²SCAN single point, 2 runs (96 atoms, spin-polarised): 5.1 min (3×3×3 k-mesh) and 12 min (192 k-points) on 16 vCPUs (AMD EPYC).", "r²SCAN relaxation in a fixed cell, 4 runs (96 atoms, 3×3×3 k-mesh): from 62 s (4 steps) to 5.9 min (spin-polarised, 6 steps) on 16 vCPUs (AMD EPYC), summing to 14 min.", "Together these used 8.2 vCPU-hours.", "Its runs, timed or not, include those on the perfect crystal, but not any shared ones behind its elements' energies and its competing phases."]}}